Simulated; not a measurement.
{"formula": "Ca2Rh3P3", "space_group": "Pmmn", "property": "orbital make-up of the electronic states", "method": {"name": "r²SCAN, with Löwdin's projections of the states", "program": "our DFT code", "known_error": "In our tests on 61 crystals, our DFT code and VASP agreed within 0.05 eV on a centre and 1 point on a share nine times in ten, but another choice of orbitals often changes a share by 10 to 60% of itself, and typically moves a centre by 0.1 eV, or by 0.3 for an early metal's d and 0.7 for a metal's p."}, "notes": ["Our DFT code projects the states on free atoms' orbitals, made orthogonal by Löwdin's method, and our own script averages over energy, so counts and shares are approximate.", "A shell's centre is the mean energy of the middle 80% of its filled states, over all its element's atoms, and its marks are the means around their 10% and 90% points. Its count includes its share of the bonds, so a formally empty shell has one too.", "Energies are from the Fermi level, and states are counted down to −12 eV, or −17 for P 3p. A shell may have gaps between its marks, so its centre is a mean and needn't be a level. Weight in a distant band can pull a mark far out, and the centre too.", "Densities of states are of both spins, and are converged to about 5%, except beside narrow peaks and in dips. Those at the Fermi level are averaged over about 0.1 eV, so beside a steep edge they take in its tail.", "The rest of the states lies in shells that aren't named, such as most elements' outer s, or in no orbital, as between the atoms. Most metals' empty p shells aren't projected on, so their neighbours' counts and shares take in part of that weight.", "The empty d shell of Ca is projected on for the shares, and not for the counts.", "The d shell of Ca is wide enough to take in part of the neighbours' states, so its weight at the Fermi level can be too high."], "values": {"filled_shells": {"Rh 4d": {"electrons_per_atom": 8.4, "centre_eV": -3.17, "lower_mark_eV": -5.8, "upper_mark_eV": -1.2}, "P 3p": {"electrons_per_atom": 3.8, "centre_eV": -4.63, "lower_mark_eV": -6.9, "upper_mark_eV": -1.1}}, "states_at_the_fermi_level_per_eV_per_atom": 0.3, "mean_states_per_eV_per_atom_in_ranges_from_the_fermi_level": {"−1.5 to 0 eV": 0.49, "−0.3 to 0 eV": 0.36, "0 to 0.3 eV": 0.32, "0 to 1.5 eV": 0.43}, "shares_at_the_fermi_level_percent": {"Rh 4d": 47, "P 3p": 26, "Ca 3d": 14, "the rest": 13}, "states_at_the_fermi_level_per_eV_per_atom_of_its_element": {"Ca 3d": 0.16, "Rh 4d": 0.37, "P 3p": 0.21}}, "structure": {"origin_choice": 2, "cell": {"a": 4.013, "b": 4.004, "c": 16.66}, "sites": [["Ca", "2a", 0.25, 0.25, 0.1525], ["Ca", "2b", 0.25, 0.75, 0.3507], ["Rh", "2a", 0.25, 0.25, 0.5042], ["Rh", "2a", 0.25, 0.25, 0.7849], ["Rh", "2b", 0.25, 0.75, 0.0044], ["P", "2a", 0.25, 0.25, 0.9207], ["P", "2b", 0.25, 0.75, 0.5783], ["P", "2b", 0.25, 0.75, 0.7135]], "relaxed_in": "r²SCAN", "starting_structure": "a calculated one from the Open Quantum Materials Database"}, "ground_state": {"method": "r²SCAN", "program": "our DFT code", "energy_above_hull_meV_per_atom": 10, "magnetic_order": "none"}, "notes_on_the_results": {"notes": ["Within 1.5 eV of the Fermi level the density of states, per eV and atom and averaged over about 0.1 eV, is highest (0.72) at the lower end of that range. Within 1.5 eV of the Fermi level it is lowest (0.25) at +1.45 eV."]}, "run_times": {"this_property": ["Our DFT code, r²SCAN single point with density of states, 2 runs (16 atoms, 243 k-points, 1,024-point k-mesh for the density of states): 44 to 45 s each on 16 vCPUs (AMD EPYC).", "Of these, the runs added for the analysis of the shells (methods run: r²SCAN) used 12 vCPU-minutes.", "Of these, the runs added for the analysis of the Fermi level (methods run: r²SCAN) used 12 vCPU-minutes.", "A calculation may also rest on runs that weren't added for it."]}}